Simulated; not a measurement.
{"formula": "Ca6Pd5Ag", "space_group": "Cmmm", "property": "electric field gradients and quadrupole couplings", "method": {"name": "r²SCAN", "program": "dft", "known_error": "In our tests on 74 crystals, 83 quadrupole couplings of various elements lay typically 10% from the measured ones, and within 25% four times in five, though small ones can be far off."}, "notes": ["The gradients are for atoms at rest. Vzz is the tensor's principal value of largest size. A coupling is the size of eQVzz/h, for the isotope's tabulated quadrupole moment Q (Stone, IAEA, INDC(NDS)-0833, 2021). A site's number counts its element's sites in the structure's order."], "caution": "Some of these results are doubtful; see the notes after them.", "values": {"sites": {"Ca1": {"Vzz_1e21_V_per_m2": -0.51, "asymmetry": 0.98, "isotope": "43Ca", "quadrupole_coupling_size_MHz": 0.505, "highest_NQR_line_MHz": 0.097}, "Ca2": {"Vzz_1e21_V_per_m2": 0.32, "asymmetry": 0.34, "Vzz_axis": "at 17° to its shortest bond (to Pd)", "isotope": "43Ca", "quadrupole_coupling_size_MHz": 0.317, "highest_NQR_line_MHz": 0.067}, "Pd1": {"Vzz_1e21_V_per_m2": null}, "Pd2": {"Vzz_1e21_V_per_m2": null}, "Pd3": {"Vzz_1e21_V_per_m2": null}, "Ag": {"Vzz_1e21_V_per_m2": null}}}, "structure": {"cell": {"a": 4.987, "b": 14.961, "c": 7.088}, "sites": [["Ca", "4k", 0, 0, 0.2412], ["Ca", "8n", 0, 0.3296, 0.2461], ["Pd", "2b", 0.5, 0, 0], ["Pd", "4i", 0, 0.1655, 0], ["Pd", "4j", 0, 0.1629, 0.5], ["Ag", "2c", 0.5, 0, 0.5]], "relaxed_in": "r²SCAN", "starting_structure": "a calculated one from the Alexandria database"}, "ground_state": {"method": "r²SCAN", "program": "dft", "energy_above_hull_meV_per_atom": 20, "magnetic_order": "none"}, "notes_on_the_results": {"notes": ["In 10²¹ V/m², Vzz comes out as +1.83 (asymmetry 0.99) at Pd1, −0.56 (asymmetry 0.61) at Pd2, −0.79 (asymmetry 0.19) at Pd3 and +0.95 (asymmetry 0.31) at Ag. That isn't given as a value, since it changes much with the k-points.", "Where the asymmetry is near 1, Vzz's sign and axis say little."]}, "run_times": {"this_property": ["r²SCAN single point with electric field gradients (12 atoms, 756 k-points): 19 s on 16 vCPUs (AMD EPYC).", "r²SCAN single point with electric field gradients (12 atoms, 320 k-points): 29 s on 4 vCPUs (AMD EPYC).", "Together these used 7.0 vCPU-minutes."]}}